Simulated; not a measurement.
{"formula": "C28H24Co2N6O12", "space_group": "P-1", "property": "band gap", "method": {"name": "HSE06, without phonons or spin–orbit coupling", "program": "dft", "known_error": "In our tests on 44 magnetic insulators of 3d metals, HSE06 missed the measured gap, mostly an edge of absorption, by 0.7 eV on average, and was usually too wide."}, "notes": ["Excitations within a partly filled d shell can absorb light far below this gap.", "Coordinates of k are in the reciprocal axes of the conventional cell.", "The remaining notes are on the crystal's structure and ground state.", "r²SCAN+rVV10 can choose the wrong magnetic order, or give one to a crystal that really has none."], "caution": "The crystal's structure or ground state is in some doubt; see the notes after the results.", "values": {"band_gap_eV": 3.61, "gap_type": "indirect", "valence_top_at": "zone-boundary point k = (0.5, 0, 0)", "conduction_bottom_at": "zone-boundary point k = (0, 0, 0.5)", "least_direct_gap_eV": 3.67, "least_direct_gap_at": "zone-boundary point k = (0, 0, 0.5)"}, "structure": {"cell": {"a": 7.69, "b": 7.828, "c": 11.696, "alpha": 101.84, "beta": 96.76, "gamma": 98.39}, "sites": [["N", "2i", 0.0171, 0.3113, 0.1454], ["N", "2i", 0.1542, 0.3189, 0.4549], ["N", "2i", 0.3066, 0.0904, 0.9577], ["H", "2i", 0.0415, 0.1477, 0.8147], ["H", "2i", 0.0622, 0.2749, 0.5035], ["H", "2i", 0.0599, 0.9673, 0.4086], ["H", "2i", 0.2146, 0.714, 0.1201], ["H", "2i", 0.224, 0.6148, 0.904], ["H", "2i", 0.2265, 0.434, 0.5078], ["H", "2i", 0.2595, 0.234, 0.1814], ["H", "2i", 0.29, 0.0241, 0.8708], ["H", "2i", 0.4829, 0.3897, 0.9208], ["H", "2i", 0.4383, 0.1517, 0.6809], ["H", "2i", 0.5254, 0.4519, 0.8081], ["H", "2i", 0.4867, 0.3879, 0.4155], ["Co", "2i", 0.0119, 0.3941, 0.3177], ["C", "2i", 0.034, 0.1944, 0.9076], ["C", "2i", 0.108, 0.7299, 0.0559], ["C", "2i", 0.1143, 0.6735, 0.9363], ["C", "2i", 0.1566, 0.2403, 0.1122], ["C", "2i", 0.169, 0.177, 0.9933], ["C", "2i", 0.1966, 0.0118, 0.3996], ["C", "2i", 0.23, 0.6959, 0.3431], ["C", "2i", 0.2638, 0.1917, 0.4211], ["C", "2i", 0.2776, 0.8109, 0.6587], ["C", "2i", 0.3042, 0.888, 0.3638], ["C", "2i", 0.4369, 0.248, 0.4046], ["C", "2i", 0.4462, 0.0648, 0.031], ["C", "2i", 0.4567, 0.8754, 0.6324], ["C", "2i", 0.4781, 0.9439, 0.3476], ["O", "2i", 0.0688, 0.6556, 0.3614], ["O", "2i", 0.1829, 0.9153, 0.7036], ["O", "2i", 0.2256, 0.6421, 0.6353], ["O", "2i", 0.3181, 0.5787, 0.3083], ["O", "2i", 0.456, 0.4712, 0.8726], ["O", "2i", 0.5122, 0.8657, 0.8641]], "relaxed_in": "r²SCAN+rVV10", "starting_structure": "a measured one from the Crystallography Open Database"}, "ground_state": {"method": "r²SCAN+rVV10", "program": "dft", "energy_above_hull_meV_per_atom": 178, "band_gap_eV": 2.03, "magnetic_order": "antiferromagnetic", "kind_of_order_is_decided_in_this_method": false}, "notes_on_the_results": {"notes": ["The remaining notes are on the crystal's structure and ground state.", "Started from a learned potential's guess instead, DFT relaxes the crystal into another form, with space group P-1 and 9.15 Å³ per atom, which is 4 meV per atom lower.", "The magnetic order is undecided, since the lowest states are too close to rank with confidence."]}, "run_times": {"this_property": ["HSE06 single point with band energies (72 atoms, 12 k-points, bands at 6 k-points, spin-polarised): 1.8 min on 32 vCPUs (AMD EPYC)."]}}